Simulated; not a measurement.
{"series": "Crystals in Cmcm with 2+2 Ge, 2 La and 2 X in the primitive cell: Hall coefficients", "what_changes": "the element X, and at times its site or the structure's type", "about": "These values are gathered from the members' own records, and the series may have further members that aren't given here. A pair of members is compared in the methods that have both. The methods disagree on it if two put it in opposite orders, each by more than any stated margin, and it's otherwise too close to tell if one is within that margin. Signs are counted likewise. A percentage is null where the mean size is within the margin. Agreement between methods doesn't show that they're right.", "quantities": [{"quantity": "the mean weak-field Hall coefficient at 295 K, for equal mean free paths, in 1e-10 m³/C", "methods_and_checks": ["Plane-wave PAW DFT, on perfect crystals at zero pressure, some of which may really be disordered, or stable only at another pressure or temperature. The main method is r²SCAN. Every method takes the main one's 0 K lattice. The transport is semiclassical, and the scattering isn't calculated: all states are assumed to have equal paths. The mean is a third of the Hall tensor's trace, and is negative for electrons. Our Hall coefficients missed their lab check, which was fixed beforehand for equal paths. In 15 nonmagnetic compounds at room temperature, two of them silicides and none an aluminide, the main method's differed from the measured ones by a median 59%, with one sign wrong, and 5 of 14 elements' signs were wrong too. For equal times the compounds' differed by 57%, with no sign wrong. With the phonons' own scattering they differed by 39%, with no sign wrong, in the 14 that gave a value. Most of the measurements are of films or were read off figures, and three doubtful ones were left out. Other studies of three of our worst misses, which we looked for only afterwards, differ from those used by up to tenfold and lie nearer to ours, so these figures may overstate our errors up to twofold."], "members": [{"member": "LaCuGe2 (Cmcm)", "note": "The mean Hall coefficient's sign depends on the scattering: r²SCAN's for equal paths is the opposite of that for equal times, and so may be wrong. In r²SCAN its bands' parts of the mean Hall coefficient for equal paths nearly cancel, so unequal scattering could change even its sign. In r²SCAN its ρλ differs 2-fold between directions, so a polycrystal's Hall coefficient can lie far from this mean. In r²SCAN and LAK the Hall tensor's terms change sharply with energy, which our row of energies may not resolve, so at 295 K it may be 10% off or more.", "r²SCAN": -0.215, "PBEsol": 0.77, "LAK": -0.283, "HSE06": 0.803, "r²SCAN with spin–orbit coupling": -0.456}, {"member": "LaRhGe2 (Cmcm)", "note": "In HSE06 the program warned of a possible lower state, with a gap or unpaired spins, though true metals can get that warning too. None was searched for. For a field along at least one axis, the Hall coefficient's sign depends on the scattering. In r²SCAN its ρλ differs 4.2-fold between directions, so a polycrystal's Hall coefficient can lie far from this mean.", "r²SCAN": 1.84, "PBEsol": 1.92, "LAK": 1.92, "HSE06": 1.88, "r²SCAN with spin–orbit coupling": 1.82}], "agreement": {"margin": 0.05, "all methods": {"on_each_member's_sign": {"agree": 1, "disagree": 1}, "on_each_pair's_order": {"agree": 1, "disagree": 0}}, "PBEsol against r²SCAN": {"on_each_member's_sign": {"agree": 1, "disagree": 1}, "on_each_pair's_order": {"agree": 1, "disagree": 0}, "mean_difference": 0.532, "mean_absolute_difference_as_percent_of_the_mean_size": 51.8, "mean_absolute_difference_in_changes_between_members_as_percent_of_their_mean_size": 44.0}, "LAK against r²SCAN": {"on_each_member's_sign": {"agree": 2, "disagree": 0}, "on_each_pair's_order": {"agree": 1, "disagree": 0}, "mean_difference": 0.006, "mean_absolute_difference_as_percent_of_the_mean_size": 7.2, "mean_absolute_difference_in_changes_between_members_as_percent_of_their_mean_size": 7.2}, "HSE06 against r²SCAN": {"on_each_member's_sign": {"agree": 1, "disagree": 1}, "on_each_pair's_order": {"agree": 1, "disagree": 0}, "mean_difference": 0.529, "mean_absolute_difference_as_percent_of_the_mean_size": 51.5, "mean_absolute_difference_in_changes_between_members_as_percent_of_their_mean_size": 47.6}, "r²SCAN with spin–orbit coupling against r²SCAN": {"on_each_member's_sign": {"agree": 2, "disagree": 0}, "on_each_pair's_order": {"agree": 1, "disagree": 0}, "mean_difference": -0.131, "mean_absolute_difference_as_percent_of_the_mean_size": 12.7, "mean_absolute_difference_in_changes_between_members_as_percent_of_their_mean_size": 10.8}}}, {"quantity": "the mean weak-field Hall coefficient at 295 K, for equal relaxation times, in 1e-10 m³/C", "methods_and_checks": ["Plane-wave PAW DFT, on perfect crystals at zero pressure, some of which may really be disordered, or stable only at another pressure or temperature. The main method is r²SCAN. Every method takes the main one's 0 K lattice. The transport is semiclassical, and the scattering isn't calculated: all states are assumed to have equal times. The mean is a third of the Hall tensor's trace, and is negative for electrons. Our Hall coefficients missed their lab check, which was fixed beforehand for equal paths. In 15 nonmagnetic compounds at room temperature, two of them silicides and none an aluminide, the main method's differed from the measured ones by a median 59%, with one sign wrong, and 5 of 14 elements' signs were wrong too. For equal times the compounds' differed by 57%, with no sign wrong. With the phonons' own scattering they differed by 39%, with no sign wrong, in the 14 that gave a value. Most of the measurements are of films or were read off figures, and three doubtful ones were left out. Other studies of three of our worst misses, which we looked for only afterwards, differ from those used by up to tenfold and lie nearer to ours, so these figures may overstate our errors up to twofold."], "members": [{"member": "LaCuGe2 (Cmcm)", "note": "The mean Hall coefficient's sign depends on the scattering: r²SCAN's for equal paths is the opposite of that for equal times, and so may be wrong. In r²SCAN its bands' parts of the mean Hall coefficient for equal paths nearly cancel, so unequal scattering could change even its sign. In r²SCAN its ρλ differs 2-fold between directions, so a polycrystal's Hall coefficient can lie far from this mean. In r²SCAN and LAK the Hall tensor's terms change sharply with energy, which our row of energies may not resolve, so at 295 K it may be 10% off or more.", "r²SCAN": 1.12, "PBEsol": 1.52, "LAK": 1.49, "HSE06": 1.01, "r²SCAN with spin–orbit coupling": 0.797}, {"member": "LaRhGe2 (Cmcm)", "note": "In HSE06 the program warned of a possible lower state, with a gap or unpaired spins, though true metals can get that warning too. None was searched for. For a field along at least one axis, the Hall coefficient's sign depends on the scattering. In r²SCAN its ρλ differs 4.2-fold between directions, so a polycrystal's Hall coefficient can lie far from this mean.", "r²SCAN": 2.11, "PBEsol": 1.98, "LAK": 2.1, "HSE06": 1.85, "r²SCAN with spin–orbit coupling": 1.98}], "agreement": {"margin": 0.05, "all methods": {"on_each_member's_sign": {"agree": 2, "disagree": 0}, "on_each_pair's_order": {"agree": 1, "disagree": 0}}, "PBEsol against r²SCAN": {"on_each_member's_sign": {"agree": 2, "disagree": 0}, "on_each_pair's_order": {"agree": 1, "disagree": 0}, "mean_difference": 0.135, "mean_absolute_difference_as_percent_of_the_mean_size": 16.4, "mean_absolute_difference_in_changes_between_members_as_percent_of_their_mean_size": 53.5}, "LAK against r²SCAN": {"on_each_member's_sign": {"agree": 2, "disagree": 0}, "on_each_pair's_order": {"agree": 1, "disagree": 0}, "mean_difference": 0.18, "mean_absolute_difference_as_percent_of_the_mean_size": 11.8, "mean_absolute_difference_in_changes_between_members_as_percent_of_their_mean_size": 38.4}, "HSE06 against r²SCAN": {"on_each_member's_sign": {"agree": 2, "disagree": 0}, "on_each_pair's_order": {"agree": 1, "disagree": 0}, "mean_difference": -0.185, "mean_absolute_difference_as_percent_of_the_mean_size": 11.5, "mean_absolute_difference_in_changes_between_members_as_percent_of_their_mean_size": 15.2}, "r²SCAN with spin–orbit coupling against r²SCAN": {"on_each_member's_sign": {"agree": 2, "disagree": 0}, "on_each_pair's_order": {"agree": 1, "disagree": 0}, "mean_difference": -0.226, "mean_absolute_difference_as_percent_of_the_mean_size": 14.0, "mean_absolute_difference_in_changes_between_members_as_percent_of_their_mean_size": 19.5}}}, {"quantity": "the transverse magnetoresistance at 295 K, in 10 T and for a path of 10 nm, in %", "methods_and_checks": ["Plane-wave PAW DFT, on perfect crystals at zero pressure, some of which may really be disordered, or stable only at another pressure or temperature. The main method is r²SCAN. Every method takes the main one's 0 K lattice. The transport is semiclassical, and the scattering isn't calculated: all states are assumed to have equal paths. It's a mean over three axes at right angles, and has no lab check."], "members": [{"member": "LaCuGe2 (Cmcm)", "r²SCAN": 4.4, "PBEsol": 4.6, "LAK": 4.3, "HSE06": 4.5, "r²SCAN with spin–orbit coupling": 4.4}, {"member": "LaRhGe2 (Cmcm)", "note": "In HSE06 the program warned of a possible lower state, with a gap or unpaired spins, though true metals can get that warning too. None was searched for.", "r²SCAN": 2.2, "PBEsol": 2.2, "LAK": 2.1, "HSE06": 2.0, "r²SCAN with spin–orbit coupling": 2.1}], "agreement": {"margin": 0.01, "all methods": {"on_each_member's_sign": {"agree": 2, "disagree": 0}, "on_each_pair's_order": {"agree": 1, "disagree": 0}}, "PBEsol against r²SCAN": {"on_each_member's_sign": {"agree": 2, "disagree": 0}, "on_each_pair's_order": {"agree": 1, "disagree": 0}, "mean_difference": 0.1, "mean_absolute_difference_as_percent_of_the_mean_size": 3.0, "mean_absolute_difference_in_changes_between_members_as_percent_of_their_mean_size": 9.1}, "LAK against r²SCAN": {"on_each_member's_sign": {"agree": 2, "disagree": 0}, "on_each_pair's_order": {"agree": 1, "disagree": 0}, "mean_difference": -0.1, "mean_absolute_difference_as_percent_of_the_mean_size": 3.0, "mean_absolute_difference_in_changes_between_members_as_percent_of_their_mean_size": 0.0}, "HSE06 against r²SCAN": {"on_each_member's_sign": {"agree": 2, "disagree": 0}, "on_each_pair's_order": {"agree": 1, "disagree": 0}, "mean_difference": -0.05, "mean_absolute_difference_as_percent_of_the_mean_size": 4.5, "mean_absolute_difference_in_changes_between_members_as_percent_of_their_mean_size": 13.6}, "r²SCAN with spin–orbit coupling against r²SCAN": {"on_each_member's_sign": {"agree": 2, "disagree": 0}, "on_each_pair's_order": {"agree": 1, "disagree": 0}, "mean_difference": -0.05, "mean_absolute_difference_as_percent_of_the_mean_size": 1.5, "mean_absolute_difference_in_changes_between_members_as_percent_of_their_mean_size": 4.5}}}]}